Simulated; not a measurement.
{"formula": "La2Rh3CuSi4", "space_group": "P-4m2", "property": "optical response and colour of a metal", "method": {"name": "r²SCAN", "program": "dft", "known_error": "In our tests on 21 metals, its reflectance near 633 nm missed the measured one by 4 percentage points in the median, but by 19 to 28 in copper, TiN and AuAl₂, and in an earlier test by 38 in VN."}, "notes": ["The spectrum is that of independent particles, without local fields or spin–orbit coupling. The free electrons' damping isn't calculated, but taken as 0.1 eV. The transitions between bands are smeared by 0.1 eV, and their lifetimes, which would smooth peaks and dips, are left out.", "A reflectance is a flat surface's at normal incidence, and the colour is that of its mirror reflection in daylight. They and ε are means over polarisations. The film is free-standing and has that mean ε, and the sunlight is AM1.5G. The sphere is far smaller than the wavelength, and a value for a range is a mean over photon energy.", "r²SCAN misplaces the f levels of La, so the transitions from or to them are unreliable.", "The lowest plasmon is taken as the first energy at which ε₁ rises through zero with an ε₂ under 2, or under 5 if that zero is sharp. The strongest peak of energy loss can lie far higher. Over 8 eV ε₁ often grazes zero, so the plasmon can be many eV wide, and another zero could have counted. Its energy hasn't been tested against measurement."], "structure": {"cell": {"a": 4.233, "c": 9.803}, "sites": [["La", "2g", 0, 0.5, 0.2516], ["Rh", "1a", 0, 0, 0], ["Rh", "2g", 0, 0.5, 0.6235], ["Cu", "1b", 0.5, 0.5, 0], ["Si", "1c", 0.5, 0.5, 0.5], ["Si", "1d", 0, 0, 0.5], ["Si", "2g", 0, 0.5, 0.8731]], "relaxed_in": "r²SCAN", "starting_structure": "a calculated one from the Alexandria database"}, "values": {"unscreened_plasma_energy_of_free_electrons_eV": 4.13, "least_unscreened_plasma_energy_over_polarisations_eV": 2.45, "polarisation_of_plasmon_and_onset": "across c", "lowest_plasmon_eV": 15.54, "interband_onset_eV": null, "reflectance_percent": {"450 nm": 38, "550 nm": 46, "633 nm": 55, "650 nm": 55}, "permittivity_at_633_nm": {"ε1": -4.4, "ε2": 12}, "interband_ε2": {"0.5 eV": 98, "0.75 eV": 56, "1 eV": 36, "1.25 eV": 25, "1.5 eV": 14, "2 eV": 12, "3 eV": 9.5, "5 eV": 8.1}, "plasmonic_quality_−ε1/ε2_at_633_nm": 0.36, "colour_CIELAB": {"L*": 75, "a*": 3, "b*": 11, "C*": 11}, "sunlight_absorbed_by_an_opaque_piece_percent": 39, "daylight_through_a_10_nm_film_percent": 40, "width_of_hyperbolic_range_eV": 0.0, "absorption_of_a_small_sphere_in_water_um2_per_um3": {"400 to 700 nm": 24, "700 to 1350 nm": 6.2}, "mean_interband_ε2_from_800_to_2500_nm": 41}, "ground_state": {"method": "r²SCAN", "program": "dft", "energy_above_hull_meV_per_atom": 88, "magnetic_order": "none"}, "notes_on_the_results": {"notes": ["The free electrons' plasma energy is 4.13 eV (4.8 across c and 2.5 along c). The plasmon is given for light polarised across c, where the crystal conducts best. That polarisation's ε₁ first rises through zero at 2.58 eV, but with an ε₂ of 8.7 that is too damped to count as a plasmon. The lowest zero that is sharp, or has little loss, is the plasmon at 15.54 eV.", "For light polarised across c, the ε₂ of the transitions between bands is already over 1 at 0.3 eV, the lowest energy that is looked at, so no onset is given. A clear window, in which it stays under 1 just above the plasmon, is looked for only where the plasmon lies under 5 eV.", "At 633 nm, depending on the polarisation, it reflects 52% across c and 59% along c, a contrast of 7 points.", "The absorption of a small sphere of it in water has no strong, clear peak between 0.5 and 5 eV. The sphere's plasmon needs ε₁ near −3.5 and a small ε₂.", "From 5.16 eV to 5.60 eV, ε₁ is negative for one polarisation and positive for another, and that is the widest of several such stretches. But to count as hyperbolic it has to be larger in size than ε₂ in both, and no such range is 0.05 eV wide. Within that stretch it comes nearest at 5.32 eV, where ε is 1.6 + 7.8i across c and −0.88 + 8.1i along c."]}, "run_times": {"this_property": ["r²SCAN single point with independent-particle optics (10 atoms, 384 k-points, 192-point k-mesh for the optics, 149 bands, k·p interpolation between the k-points): 1.8 min on 4 vCPUs (AMD EPYC)."]}}